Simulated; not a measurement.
{"formula": "V2O5", "space_group": "Pmmn", "property": "a calculation that gave no result", "of": {"calculation": "a search for hops in a learned potential", "settings": {"ion": "O", "by": "vacancy"}}, "method": {"name": "a search for hops in a learned potential, for the crystal as relaxed in r²SCAN+rVV10", "program": "UPET 0.3.1, and the DFT code"}, "notes": ["The remaining notes are on the crystal's structure and ground state.", "A real form can lie above another if it is made at high pressure or temperature. DFT can also misrank two forms, as r²SCAN puts rutile above anatase, and hcp Co above bcc.", "In our tests on thirteen oxides of pentavalent V, the gap in r²SCAN was from 13% narrower than the measured one to 30% wider, and more often wider."], "caution": "The crystal's structure or ground state is in some doubt; see the notes after the results.", "structure": {"origin_choice": 2, "cell": {"a": 3.535, "b": 11.563, "c": 4.222}, "sites": [["V", "4e", 0.25, 0.1018, 0.1119], ["O", "2a", 0.25, 0.25, 0.0065], ["O", "4e", 0.25, 0.1032, 0.4852], ["O", "4e", 0.25, 0.5687, 0.9962]], "relaxed_in": "r²SCAN+rVV10", "starting_structure": "a measured one from the Crystallography Open Database"}, "ground_state": {"method": "r²SCAN+rVV10", "program": "dft", "energy_above_hull_meV_per_atom": 13, "magnetic_order": "none"}, "notes_on_the_results": {"notes": ["No barrier is given for O by vacancies, since the search in the learned potential failed to reach the saddle of a hop that may decide the barrier, and a second search, in PET-OMat, gave no sound path either. So DFT had no sound path to calculate. The search ran in the learned potential PET-MAD, in a supercell of 56 atoms that repeats every 8.2 Å, with the crystal's lattice held. The vacancy and its saddles were then relaxed again in a cell of 224 atoms (14.3 Å), whose energies are given. The potential has no notion of charge. The vacancy is lowest at O2. It is 1.59 eV higher at O3. A plain vacancy at O1 isn't stable. Energies are counted from the vacancy's lowest form. The vacancy's lowest hops are one from O2 to O2, in which 2 atoms move together, by 2.78 and 2.64 Å, with its saddle at 1.05 eV (2.48 in the smaller cell); one from O2 to O2, in which 2 atoms move together, by 2.64 and 2.64 Å, at 1.54 eV; one from O2 to O2, of 3.39 Å along b, at 1.57 eV; one from O2 to O3, of 2.72 Å, at 1.59 eV; one from O3 to O3, of 2.38 Å, at 1.65 eV. Of 27 candidate hops, 14 were followed to a saddle, and 4 of those proved to be several hops in a row. As the potential relaxes them, without DFT, the hops that it followed to a saddle cross the crystal along c at 1.05 eV, which fails a check and may be far off. That figure doesn't count as a value. Halfway along, and roughly relaxed by the potential in the smaller cell, one hop whose saddle wasn't reached lies at 2.39 eV. The search broke down there, so that is no result. Its band had its highest image at 19.85 eV when given up, which is no result either. The search was then repeated with PET-OMat as the potential. As the potential relaxes them, without DFT, the hops that it followed to a saddle cross the crystal along c at 0.44 eV, which fails a check and may be far off. That figure doesn't count as a value. Halfway along, and roughly relaxed by the potential in the smaller cell, one hop whose saddle wasn't reached lies at 0.57 eV. The search broke down there, so that is no result. Its band had its highest image at 18.55 eV when given up, which is no result either. Every barrier, place, length and energy here, but the perfect crystal's, comes from structures that the learned potential relaxed and DFT didn't. Fixed settings of the search for hops, unless a run says otherwise: BFGS relaxes the defect's forms to 0.015 eV/Å or for 150 steps, whichever comes first. A band starts with 5 to 9 images between its ends, and has springs of 1 eV/Å² and the improved tangent. FIRE moves it to 0.3 eV/Å or for 25 steps, and then, with its top image climbing and looser limits for the others, to 0.04 eV/Å or for 80 steps. A band that passes a resting place is split there. A top image that hasn't settled is then moved on its own, by BFGS. A hop is given up if its ends relax to other places, if over 0.12 eV/Å is left on its top image, or if an atom jumps over 2.2 Å between images. In a larger cell BFGS relaxes each form and saddle to 0.01 eV/Å or for 110 steps, with a saddle kept from moving along its band. Any band still running 120 minutes into the search is stopped, and so is any relaxation at 180 minutes. Within one search, any second potential only recalculates the energies, with no atom moved, and its figures aren't given here.", "The remaining notes are on the crystal's structure and ground state.", "The crystal's relaxation began in space group Pmn2_1 with 14 atoms in the primitive cell, and ended within 0.03 Å of the higher symmetry of space group Pmmn.", "The crystal lies 13 meV per atom above another structure of this formula, one from our own calculations in space group P4/n."]}, "run_times": {"this_calculation": ["The learned potential PET-MAD, relaxations and nudged elastic bands for a vacancy's hops (55 atoms, at least 14 paths, minima and saddles relaxed again with 223 atoms): 55 min on 16 vCPUs (Intel Xeon).", "The learned potential PET-OMat, relaxations and nudged elastic bands for a vacancy's hops (55 atoms, at least 12 paths, minima and saddles relaxed again with 223 atoms): 39 min on 16 vCPUs (AMD EPYC).", "Together these used 25 vCPU-hours."]}}